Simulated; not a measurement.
{"material": "amorphous Ge₃₆Si₁₇As₁₆Te₃₁", "nominal_atomic_percent": {"As": 16.0, "Ge": 36.0, "Si": 17.0, "Te": 31.0}, "how_its_cells_were_made": "A learned potential (a NEP) cooled 6 melts of about 100 atoms (starting temperature 1200 K) at 0.7 K/ps, under 0.3 GPa, and another, PET-MAD, annealed them. VASP, in r²SCAN+rVV10 without spin, then relaxed each glass's atoms and volume at 0 K. The melts were cooled under a load, which was chosen to bring six trial glasses near their measured densities. So fast a quench leaves more disorder than a real glass has, and the composition may really crystallise or unmix.", "cell": "Number 5 of 6. One cell's values scatter about the glass's.", "atoms_in_the_cell": {"As": 16, "Ge": 36, "Si": 17, "Te": 31}, "structure": {"method": "A learned potential's quench, last relaxed in r²SCAN+rVV10 by our DFT code.", "cubic_cell_side_angstrom": 14.026, "positions_angstrom": {"As": [[7.98, 6.47, 8.94], [9.88, 3.86, 4.2], [8.54, 8.47, 7.61], [11.56, 11.21, 2.42], [9.08, 3.17, 8.0], [7.43, 9.3, 11.43], [0.01, 8.09, 0.87], [8.34, 0.5, 5.21], [11.49, 12.6, 6.42], [8.21, 12.61, 8.63], [8.44, 4.65, 6.04], [9.96, 4.97, 9.38], [13.9, 9.06, 10.0], [12.86, 4.26, 6.92], [8.13, 11.04, 4.77], [10.75, 7.15, 11.54]], "Ge": [[4.46, 5.33, 11.01], [13.28, 10.53, 11.95], [0.72, 3.17, 1.47], [2.08, 6.88, 1.68], [11.95, 1.06, 3.39], [10.97, 0.82, 1.16], [4.14, 6.74, 6.88], [11.26, 2.37, 7.22], [10.19, 11.56, 9.66], [3.07, 9.59, 9.45], [9.69, 6.81, 6.15], [2.14, 2.68, 7.72], [4.14, 4.21, 7.23], [1.0, 12.61, 4.38], [3.41, 0.8, 4.71], [12.49, 12.81, 4.14], [1.75, 4.99, 0.13], [11.8, 13.15, 10.85], [9.37, 10.68, 11.88], [13.78, 2.04, 13.44], [10.28, 9.98, 4.2], [0.82, 7.16, 11.15], [0.4, 3.12, 9.67], [8.73, 12.43, 13.52], [9.73, 2.49, 13.68], [6.06, 8.85, 13.57], [5.45, 6.31, 13.74], [6.08, 1.4, 7.34], [4.83, 11.01, 13.1], [8.94, 7.3, 1.45], [9.96, 7.6, 3.78], [3.45, 3.75, 12.84], [11.9, 7.88, 9.39], [11.45, 6.04, 7.77], [2.71, 8.26, 5.34], [6.73, 10.42, 8.99]], "Si": [[5.04, 6.76, 3.36], [11.53, 10.26, 6.27], [8.29, 12.96, 3.34], [6.33, 12.77, 13.91], [11.83, 5.43, 13.03], [13.78, 9.69, 5.97], [12.15, 4.55, 4.64], [13.5, 2.88, 3.58], [9.08, 12.56, 6.38], [6.3, 13.43, 2.17], [4.47, 2.07, 0.35], [9.89, 12.74, 1.64], [13.98, 6.33, 13.22], [8.35, 7.15, 11.13], [10.55, 9.55, 8.34], [1.09, 9.64, 13.38], [10.39, 1.72, 5.03]], "Te": [[6.85, 5.58, 2.01], [5.34, 2.97, 5.22], [3.53, 10.62, 6.81], [0.66, 7.59, 6.95], [0.73, 1.81, 5.54], [0.8, 9.96, 3.69], [6.49, 1.96, 1.94], [6.22, 7.56, 5.4], [11.8, 3.14, 11.87], [12.62, 0.78, 8.87], [3.49, 0.39, 7.61], [2.48, 11.63, 0.15], [2.9, 8.28, 12.21], [5.65, 3.52, 9.27], [11.17, 9.18, 13.2], [10.79, 4.88, 1.15], [12.51, 6.91, 3.83], [2.03, 5.42, 9.65], [5.04, 7.74, 9.13], [2.93, 5.37, 3.76], [7.49, 5.15, 12.37], [13.06, 13.67, 0.06], [4.63, 11.62, 10.48], [9.41, 0.3, 11.77], [4.59, 12.48, 3.69], [5.37, 0.63, 12.49], [0.96, 11.75, 7.04], [7.42, 9.75, 1.57], [2.49, 1.22, 1.77], [4.03, 8.62, 1.95], [1.79, 1.8, 11.71]]}}, "density": {"method": "The volume that VASP's r²SCAN+rVV10 gave after the learned potential's quench.", "known_error": "It was about 4% under the measured density in 32 chalcogenide glasses and films.", "g_per_cm3": 4.96}, "thermal_conductivity": {"method": "Calculated by the harmonic theory of Allen and Feldman, in r²SCAN+rVV10 without spin, by our plane-wave PAW DFT code. That relaxed the cell's atoms again at its volume, to 0.003 eV/Å, and found its force constants by perturbation theory, at 300 eV and Γ. They were interpolated to 4×4×4 wavevectors. The long-ranged forces of the Born charges are left out in this cell, where the filled and empty levels at that k-point, which may be a defect's, lie within 0.5 eV, and the levels there are smeared by 0.05 eV. A mode's diffusivity sums its couplings to the others by the heat flux, and we gave that sum's delta function a Gaussian's standard deviation of 0.45 meV, which is four spacings of the lower half of the modes. The modes have Bose–Einstein statistics, and the structure is frozen at every temperature. Anharmonicity, the long free paths of sound waves, any electrons' heat and a film's interfaces are left out.", "known_error": "It usually reads low, and it failed its check on changes. For about 35 chalcogenide glasses and films at room temperature, it gave a median of about 0.75 of the measured value, and 0.6 to 1.15 for eight in ten. Most bulk selenides read about 0.7, as did Ge₂Sb₂Te₅, the best-measured film, while one laboratory's films and two Te-rich glasses mostly read high. It followed the changes among bulk Ge–Ga–Se glasses, but among like tellurides it did worse than assuming none. Other temperatures are unchecked, and many such glasses soften or crystallise below 600 K.", "at_300_k_w_per_m_k": 0.17, "along_x_y_and_z_at_300_k_w_per_m_k": [0.148, 0.174, 0.188], "by_temperature_w_per_m_k": {"100 K": 0.153, "150 K": 0.163, "200 K": 0.167, "250 K": 0.169, "300 K": 0.17, "400 K": 0.171, "500 K": 0.172, "600 K": 0.172}}, "run_times": ["r²SCAN+rVV10 relaxation, perturbation theory and Allen–Feldman sums in our DFT code (100 atoms): 785 s on 16 vCPUs (AMD EPYC)."]}